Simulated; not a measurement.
{"material": "amorphous SiO₂/largely crystalline HfO₂ with an oxide layer of 75% Ti and 25% Yb", "family": "dipole layers between amorphous silica and largely crystalline hafnia", "design": {"dopant": "Ti", "codopant": "Yb", "share": 25}, "added_cations_1e14_per_cm2": {"Ti": 5.44, "Yb": 1.81}, "method": "Learned potentials made this structure. NEP89 quenched the two films, and PET-MAD relaxed them, and then, with every mass set to 25 u, melted the middle of the stack at 5000 K, held it at 3200 K for 4.5 ps, cooled it to 1400 K in 9 ps and then to 100 K, and relaxed it. r²SCAN in VASP at 420 eV (PAW, Γ point, dipole correction) then relaxed it for up to 12 steps, towards 0.12 eV/Å. Atoms tagged 0 stayed where the potentials put them, and those tagged 2 moved as one body. A threshold shift is the vacuum step of a blank, which is the same stack with a layer of HfO₂, less this stack's. The learned potential is poor for open 4f shells, so it melted Lu in place of Yb, and only the DFT relaxation tells the two apart. There Yb is trivalent, with its 4f electrons held in the core, so their levels are left out of the gap. Our DFT code has no PAW file of Eu, Gd or Yb with 4f in the core, so VASP calculated these cells. The undoped ones are our DFT code's.", "check_against_measurements": "This method missed its check: for six elements, differences between mean shifts were 0.32 V off, where 0.25 was allowed and predicting no change gives 0.44. That supports a large change's direction, and not its size. The other quantities are unchecked. Measured with Ti alone, in other stacks: about +0.25 V for 1 nm of its oxide (Maeng et al., Applied Physics Letters 96, 082905, 2010). No measured shift was compared for Yb.", "limits": "There is no silicon channel, gate metal or fixed charge, and the layer was put at the interface by hand. The potentials have no explicit long-range electrostatics. PET-MAD's energies favour large dipoles more than r²SCAN's do, so it probably exaggerates differences between layers. The slab's free faces can set its gap. The melt's height is fixed by an assumed volume for each oxide, which the added thickness mostly repeats.", "note": "This is one small glass. Its step scatters from glass to glass by 0.6 to 1.2 V, depending on the layer, so only the mean of many is a prediction. A state's shares are of its weight inside VASP's PAW spheres, and another division would give other shares.", "zero_of_the_shifts": "The blank only adds HfO₂ to HfO₂, which should shift nothing, yet its vacuum step lies 0.26 ± 0.05 V from that of the stack with no layer, for an unknown cause. So the zero of these shifts is unsure by about that much, and those from the blank were mostly more negative than the measured ones. This layer's mean shift is negative from the blank and positive from the stack with no layer, so the calculation doesn't show which way it moves a threshold.", "threshold_shift_of_all_cells_V": {"mean": -0.087, "standard_error": 0.07, "cells": 126, "mean_from_the_stack_with_no_layer": 0.182}, "r2SCAN": {"vacuum_step_hafnia_less_silica_eV": -1.694, "slab_gap_eV": 3.242, "highest_filled_state_shares": {"O": 0.97, "Si": 0.0, "Hf": 0.02, "Ti": 0.0, "Yb": 0.01}, "lowest_empty_state_shares": {"O": 0.07, "Si": 0.0, "Hf": 0.05, "Ti": 0.88, "Yb": 0.01}, "threshold_shift_V": 0.92, "largest_force_left_eV_per_angstrom": 0.114, "dopants": {"Ti": {"effective_coordination_number": 4.18, "oxygen_bond_angstrom": 1.862, "share_of_its_oxygens_on_Si": 0.29, "share_of_its_oxygens_on_Hf": 0.48}, "Yb": {"effective_coordination_number": 4.76, "oxygen_bond_angstrom": 2.172, "share_of_its_oxygens_on_Si": 0.3, "share_of_its_oxygens_on_Hf": 0.5}}, "Si_O_Si_bridges": 44, "oxygens_on_one_Si": 8, "O_O_bonds": 0}, "structure_from_the_learned_potentials": {"cell_angstrom": [10.5, 10.5, 29.0], "elements": "O O O O O O Si O O O O Si O Si O O O O O O Si Si O O O Si O O Si Si O O Si O O O Si Si O O O Si O Si O Si O O O O O Si Si Si O O Si Si O Si O Si O Si O O O Si O O O Si O O O Hf O O O Hf Hf Hf O O O Hf Hf O O O O O O O O O O O Hf O O Hf O Hf O Hf O O Hf Hf O O Hf O O Hf Hf Hf O O O O O Hf Hf Hf O O O O O O Hf O O O Hf Hf O O Hf Hf O O O O O O O Ti Ti O Yb O O Yb O Ti O O Ti O O O O Ti Ti", "tags": "10001101011011010100010001101011110100110100101110011000110110110010001012112222121121221212222111111221211221212112211222212111121221121112221211111111111111111111111", "positions_angstrom": [[0.592, 5.52, 12.949], [0.661, 9.747, 8.164], [6.392, 0.08, 5.899], [7.056, 6.276, 7.789], [8.67, 1.267, 11.961], [6.499, 4.448, 9.549], [3.548, 4.322, 8.411], [9.681, 1.646, 14.377], [1.014, 5.761, 5.541], [2.48, 8.093, 9.268], [5.78, 7.259, 13.105], [2.032, 4.522, 5.84], [3.493, 6.702, 11.436], [6.391, 9.051, 9.907], [0.21, 8.219, 6.046], [8.472, 1.938, 9.412], [8.786, 9.761, 6.889], [3.717, 5.718, 9.239], [6.623, 9.384, 8.313], [3.448, 2.837, 9.058], [7.683, 5.137, 8.72], [3.699, 7.217, 9.91], [4.848, 4.446, 7.442], [6.923, 8.059, 5.964], [3.56, 4.6, 5.188], [10.232, 6.303, 9.554], [4.862, 4.366, 11.728], [0.083, 6.417, 7.952], [1.867, 9.614, 9.247], [8.781, 2.547, 7.913], [7.203, 8.015, 10.886], [2.385, 4.158, 11.667], [9.2, 8.418, 13.85], [1.519, 8.015, 12.533], [0.452, 0.403, 5.786], [0.04, 3.063, 12.102], [10.4, 6.648, 6.342], [6.131, 1.59, 6.466], [0.507, 5.076, 10.277], [8.425, 7.199, 13.128], [1.228, 3.154, 5.391], [0.794, 4.452, 11.762], [7.602, 1.926, 7.026], [0.953, 1.858, 6.352], [10.406, 7.667, 10.411], [5.069, 4.354, 5.835], [8.685, 5.897, 9.706], [4.929, 8.284, 9.871], [6.673, 2.635, 11.274], [2.431, 1.623, 6.962], [10.278, 2.245, 7.406], [9.334, 2.37, 12.952], [7.621, 1.426, 10.732], [3.51, 1.493, 8.154], [5.62, 2.829, 5.514], [5.017, 1.381, 7.62], [7.084, 7.017, 12.217], [6.343, 4.209, 11.143], [8.871, 6.285, 5.856], [3.549, 5.201, 12.045], [1.189, 9.891, 10.701], [7.275, 6.494, 6.197], [7.157, 5.412, 11.849], [0.444, 8.714, 11.543], [2.263, 4.556, 7.452], [8.531, 4.134, 7.781], [6.728, 0.062, 10.521], [10.399, 9.663, 6.718], [6.222, 5.468, 5.442], [3.064, 0.186, 8.963], [8.288, 9.175, 14.909], [7.186, 9.444, 6.778], [2.982, 8.698, 17.734], [4.009, 10.265, 23.8], [4.024, 3.85, 19.895], [9.286, 7.771, 19.572], [9.245, 2.619, 21.798], [7.505, 7.825, 23.754], [7.511, 10.268, 23.802], [5.756, 3.866, 23.382], [5.858, 2.803, 19.737], [7.508, 1.208, 22.277], [0.581, 1.304, 20.233], [7.495, 1.727, 20.189], [4.006, 2.572, 23.749], [10.329, 0.181, 18.739], [4.011, 6.453, 22.276], [9.258, 0.089, 21.988], [7.374, 4.212, 19.421], [4.005, 5.016, 23.808], [0.583, 8.722, 18.552], [2.251, 2.612, 21.797], [0.511, 5.012, 23.812], [9.253, 7.866, 21.796], [5.76, 0.09, 21.985], [9.443, 5.031, 18.121], [7.041, 5.657, 15.727], [9.999, 10.485, 16.726], [2.32, 2.506, 19.617], [7.497, 6.924, 20.146], [0.666, 3.728, 19.486], [5.76, 9.118, 23.374], [5.754, 2.616, 21.794], [3.989, 5.131, 18.338], [7.506, 5.017, 23.812], [9.098, 3.178, 19.719], [2.665, 7.697, 15.038], [0.501, 2.57, 23.752], [9.255, 3.867, 23.386], [5.631, 7.811, 19.692], [5.76, 5.337, 21.992], [2.667, 3.51, 17.737], [7.508, 6.456, 22.282], [3.967, 6.535, 20.045], [3.349, 5.54, 13.654], [2.262, 9.114, 23.375], [0.512, 6.45, 22.28], [7.346, 9.256, 16.664], [2.154, 6.04, 18.256], [2.267, 7.862, 21.79], [7.5, 2.574, 23.755], [4.015, 7.823, 23.748], [9.259, 5.34, 22.0], [2.245, 7.726, 19.513], [4.008, 1.204, 22.274], [0.813, 4.567, 17.56], [0.48, 6.809, 20.21], [8.829, 9.654, 19.46], [2.103, 0.883, 18.254], [0.516, 7.821, 23.746], [1.343, 5.238, 15.668], [2.26, 5.334, 21.99], [9.259, 9.119, 23.38], [4.19, 1.311, 19.934], [8.249, 7.537, 17.682], [0.509, 10.261, 23.805], [7.529, 5.61, 17.677], [4.048, 10.244, 18.448], [5.612, 3.306, 17.751], [2.256, 0.086, 21.986], [0.507, 1.202, 22.279], [2.257, 3.866, 23.382], [0.563, 2.655, 16.547], [5.761, 7.865, 21.79], [5.73, 8.642, 15.955], [4.354, 1.072, 16.802], [9.819, 9.262, 12.58], [7.228, 0.814, 16.559], [5.866, 3.01, 14.865], [1.414, 6.892, 13.926], [7.363, 4.054, 14.833], [2.997, 2.792, 15.03], [1.342, 8.925, 16.297], [8.184, 3.27, 16.204], [9.284, 1.911, 18.252], [4.805, 7.147, 14.933], [8.347, 3.592, 13.392], [2.961, 4.55, 15.199], [4.182, 5.362, 16.244], [10.497, 7.844, 14.755], [2.363, 1.687, 16.367], [1.954, 0.253, 15.533], [5.7, 6.31, 18.259], [3.876, 9.024, 20.046], [5.949, 9.4, 18.496], [9.464, 1.721, 16.193], [5.873, 2.051, 16.407]]}, "structure_after_r2SCAN": {"cell_angstrom": [10.5, 10.5, 29.0], "elements": "O O O O O O Si O O O O Si O Si O O O O O O Si Si O O O Si O O Si Si O O Si O O O Si Si O O O Si O Si O Si O O O O O Si Si Si O O Si Si O Si O Si O Si O O O Si O O O Si O O O Hf O O O Hf Hf Hf O O O Hf Hf O O O O O O O O O O O Hf O O Hf O Hf O Hf O O Hf Hf O O Hf O O Hf Hf Hf O O O O O Hf Hf Hf O O O O O O Hf O O O Hf Hf O O Hf Hf O O O O O O O Ti Ti O Yb O O Yb O Ti O O Ti O O O O Ti Ti", "tags": "10001101011011010100010001101011110100110100101110011000110110110010001012112222121121221212222111111221211221212112211222212111121221121112221211111111111111111111111", "positions_angstrom": [[0.656, 5.456, 12.943], [0.661, 9.747, 8.164], [6.392, 0.08, 5.899], [7.056, 6.276, 7.789], [8.754, 1.239, 11.919], [6.511, 4.453, 9.571], [3.548, 4.322, 8.411], [9.881, 1.643, 14.27], [1.014, 5.761, 5.541], [2.5, 8.097, 9.257], [5.848, 7.308, 13.075], [2.032, 4.522, 5.84], [3.581, 6.718, 11.409], [6.422, 9.05, 9.904], [0.21, 8.219, 6.046], [8.494, 1.938, 9.407], [8.786, 9.761, 6.889], [3.731, 5.727, 9.221], [6.623, 9.384, 8.313], [3.448, 2.837, 9.058], [7.683, 5.137, 8.72], [3.732, 7.231, 9.878], [4.848, 4.446, 7.442], [6.923, 8.059, 5.964], [3.56, 4.6, 5.188], [10.239, 6.303, 9.544], [4.931, 4.354, 11.752], [0.083, 6.417, 7.952], [1.875, 9.614, 9.234], [8.781, 2.547, 7.913], [7.251, 8.002, 10.862], [2.476, 4.186, 11.601], [9.287, 8.415, 13.835], [1.558, 7.952, 12.465], [0.452, 0.403, 5.786], [0.19, 3.002, 11.971], [10.4, 6.648, 6.342], [6.131, 1.59, 6.466], [0.556, 5.098, 10.252], [8.493, 7.202, 13.121], [1.228, 3.154, 5.391], [0.882, 4.441, 11.706], [7.602, 1.926, 7.026], [0.953, 1.858, 6.352], [10.404, 7.676, 10.386], [5.069, 4.354, 5.835], [8.699, 5.875, 9.711], [4.962, 8.293, 9.855], [6.74, 2.628, 11.296], [2.431, 1.623, 6.962], [10.278, 2.245, 7.406], [9.491, 2.343, 12.848], [7.666, 1.414, 10.728], [3.51, 1.493, 8.154], [5.62, 2.829, 5.514], [5.017, 1.381, 7.62], [7.155, 7.025, 12.202], [6.406, 4.197, 11.164], [8.871, 6.285, 5.856], [3.63, 5.22, 12.006], [1.212, 9.89, 10.693], [7.275, 6.494, 6.197], [7.207, 5.406, 11.888], [0.481, 8.699, 11.514], [2.263, 4.556, 7.452], [8.531, 4.134, 7.781], [6.775, 0.053, 10.527], [10.399, 9.663, 6.718], [6.222, 5.468, 5.442], [3.064, 0.186, 8.963], [8.418, 9.215, 14.895], [7.186, 9.444, 6.778], [3.129, 8.77, 17.616], [4.198, 10.36, 23.642], [4.216, 3.911, 19.755], [9.463, 7.872, 19.445], [9.434, 2.714, 21.64], [7.694, 7.92, 23.596], [7.7, 10.363, 23.644], [5.945, 3.961, 23.224], [6.046, 2.874, 19.594], [7.696, 1.303, 22.119], [0.787, 1.358, 20.095], [7.684, 1.818, 20.047], [4.195, 2.667, 23.591], [10.499, 0.26, 18.621], [4.2, 6.548, 22.118], [9.447, 0.184, 21.83], [7.54, 4.284, 19.306], [4.194, 5.111, 23.65], [0.749, 8.808, 18.465], [2.44, 2.707, 21.639], [0.7, 5.107, 23.654], [9.442, 7.961, 21.639], [5.949, 0.184, 21.827], [9.612, 5.055, 18.018], [7.245, 5.714, 15.661], [10.209, 10.529, 16.624], [2.519, 2.57, 19.476], [7.678, 7.0, 20.008], [0.858, 3.767, 19.356], [5.949, 9.213, 23.216], [5.943, 2.711, 21.636], [4.165, 5.203, 18.223], [7.695, 5.112, 23.654], [9.276, 3.268, 19.575], [2.753, 7.736, 14.966], [0.69, 2.665, 23.595], [9.444, 3.962, 23.229], [5.801, 7.872, 19.56], [5.948, 5.432, 21.834], [2.853, 3.586, 17.604], [7.697, 6.551, 22.124], [4.141, 6.607, 19.914], [3.426, 5.582, 13.608], [2.45, 9.21, 23.217], [0.701, 6.545, 22.122], [7.479, 9.318, 16.631], [2.325, 6.094, 18.141], [2.456, 7.956, 21.632], [7.689, 2.669, 23.597], [4.204, 7.918, 23.59], [9.448, 5.435, 21.842], [2.417, 7.785, 19.372], [4.196, 1.298, 22.117], [0.987, 4.609, 17.465], [0.656, 6.887, 20.07], [8.984, 9.743, 19.305], [2.302, 0.956, 18.131], [0.705, 7.916, 23.588], [1.481, 5.276, 15.59], [2.448, 5.429, 21.832], [9.448, 9.214, 23.222], [4.37, 1.377, 19.797], [8.428, 7.601, 17.583], [0.698, 10.356, 23.647], [7.709, 5.685, 17.584], [4.209, 10.3, 18.324], [5.813, 3.382, 17.619], [2.445, 0.181, 21.828], [0.696, 1.297, 22.121], [2.446, 3.961, 23.224], [0.762, 2.704, 16.435], [5.949, 7.96, 21.632], [5.866, 8.705, 15.913], [4.544, 1.142, 16.705], [9.887, 9.265, 12.571], [7.429, 0.874, 16.474], [6.055, 3.097, 14.749], [1.497, 6.853, 13.888], [7.567, 4.133, 14.707], [3.185, 2.821, 14.894], [1.468, 8.98, 16.199], [8.38, 3.307, 16.068], [9.483, 1.984, 18.132], [4.889, 7.233, 14.892], [8.549, 3.602, 13.278], [3.116, 4.574, 15.147], [4.352, 5.441, 16.156], [10.589, 7.832, 14.722], [2.56, 1.72, 16.238], [2.164, 0.263, 15.414], [5.875, 6.375, 18.145], [4.044, 9.08, 19.902], [6.122, 9.477, 18.407], [9.655, 1.765, 16.08], [6.07, 2.113, 16.282]]}, "run_times": ["melt and quench of 2 cells with the learned potential PET-MAD, 64 runs (167 atoms): 2,597 to 5,814 s each on 4 vCPUs (AMD EPYC, Intel Xeon).", "r²SCAN relaxation in VASP, 128 runs (167 atoms): 1,083 to 16,173 s each on 16 vCPUs (AMD EPYC, Intel Xeon).", "HSE06 single point in VASP, 4 runs (167 atoms): 1,856 to 2,210 s each on 16 vCPUs (AMD EPYC, Intel Xeon)."]}